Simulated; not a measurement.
{"formula": "Pd2CuBi", "space_group": "P4/mmm", "property": "optical response and colour of a metal", "method": {"name": "r²SCAN", "program": "dft", "known_error": "In our tests on 21 metals, its reflectance near 633 nm missed the measured one by 4 percentage points in the median, but by 19 to 28 in copper, TiN and AuAl₂, and in an earlier test by 38 in VN."}, "notes": ["The spectrum is that of independent particles, without local fields or spin–orbit coupling. The free electrons' damping isn't calculated, but taken as 0.1 eV. The transitions between bands are smeared by 0.1 eV, and their lifetimes, which would smooth peaks and dips, are left out.", "A reflectance is a flat surface's at normal incidence, and the colour is that of its mirror reflection in daylight. They and ε are means over polarisations. The film is free-standing and has that mean ε, and the sunlight is AM1.5G. The sphere is far smaller than the wavelength, and a value for a range is a mean over photon energy.", "r²SCAN puts the filled d bands of Cu too high, so any transitions from them begin too low, in a true metal by some tenths of an eV.", "The lowest plasmon is taken as the first energy at which ε₁ rises through zero with an ε₂ under 2, or under 5 if that zero is sharp. The strongest peak of energy loss can lie far higher. Over 8 eV ε₁ often grazes zero, so the plasmon can be many eV wide, and another zero could have counted. Its energy hasn't been tested against measurement."], "values": {"unscreened_plasma_energy_of_free_electrons_eV": 5.25, "least_unscreened_plasma_energy_over_polarisations_eV": 4.79, "polarisation_of_plasmon_and_onset": "along c", "lowest_plasmon_eV": 11.62, "interband_onset_eV": null, "reflectance_percent": {"450 nm": 58, "550 nm": 61, "633 nm": 64, "650 nm": 65}, "permittivity_at_633_nm": {"ε1": -9.8, "ε2": 21}, "interband_ε2": {"0.5 eV": 58, "0.75 eV": 53, "1 eV": 40, "1.25 eV": 39, "1.5 eV": 31, "2 eV": 20, "3 eV": 11, "5 eV": 7.4}, "plasmonic_quality_−ε1/ε2_at_633_nm": 0.46, "colour_CIELAB": {"L*": 83, "a*": 0, "b*": 4, "C*": 4}, "sunlight_absorbed_by_an_opaque_piece_percent": 34, "daylight_through_a_10_nm_film_percent": 23, "width_of_hyperbolic_range_eV": 0.0, "absorption_of_a_small_sphere_in_water_um2_per_um3": {"400 to 700 nm": 17, "700 to 1350 nm": 4.0}, "mean_interband_ε2_from_800_to_2500_nm": 45}, "structure": {"cell": {"a": 3.239, "c": 6.492}, "sites": [["Pd", "2g", 0, 0, 0.2124], ["Cu", "1c", 0.5, 0.5, 0], ["Bi", "1d", 0.5, 0.5, 0.5]], "relaxed_in": "r²SCAN", "starting_structure": "a calculated one from the Alexandria database"}, "ground_state": {"method": "r²SCAN", "program": "dft", "energy_above_hull_meV_per_atom": 135, "magnetic_order": "none"}, "notes_on_the_results": {"notes": ["The free electrons' plasma energy is 5.25 eV (4.8 across c and 6.1 along c). The plasmon is given for light polarised along c, where the crystal conducts best. With the transitions between bands, the lowest plasmon lies at 11.62 eV, where that polarisation's ε₁ rises through zero and ε₂, with the free electrons' part, is 1.6.", "Up to 8 eV, the mean ε₂ of the transitions between bands has a local peak of 68 at 0.6 eV. For light polarised along c, the ε₂ of the transitions between bands is already over 1 at 0.3 eV, the lowest energy that is looked at, so no onset is given. A clear window, in which it stays under 1 just above the plasmon, is looked for only where the plasmon lies under 5 eV.", "At 633 nm, depending on the polarisation, it reflects 66% across c and 60% along c, a contrast of 6 points.", "The absorption of a small sphere of it in water has no strong, clear peak between 0.5 and 5 eV, but rises to 69 μm² per μm³ by 5 eV. The sphere's plasmon needs ε₁ near −3.5 and a small ε₂."]}, "run_times": {"this_property": ["r²SCAN single point with independent-particle optics (4 atoms, 968 k-points, 484-point k-mesh for the optics, 67 bands, k·p interpolation between the k-points): 56 s on 4 vCPUs (Intel Xeon)."]}}